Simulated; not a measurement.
{"formula": "BaCaS2", "space_group": "P4/nmm", "property": "spin–orbit splittings at the band edges", "method": {"name": "r²SCAN with spin–orbit coupling", "program": "dft", "known_error": "In our tests on 11 semiconductors with no atom heavier than tellurium, r²SCAN's split-off energies were typically 5% under the measured ones (in Carrier and Wei, arXiv:cond-mat/0403409), while its gaps are usually too narrow, and its spin splittings have had only one test against measurement (Sakano et al., arXiv:1205.3005)."}, "notes": ["The bands, and so the gap, were made self-consistent with spin–orbit coupling, with no atom moved.", "The crystal has an inversion, which with time reversal keeps every level twofold, so no band's spins are split.", "The remaining notes are on the crystal's structure and ground state.", "The gap in r²SCAN+rVV10 is typically 20 to 30% too narrow, by our tests."], "caution": "Some of these results are doubtful; see the notes after them.", "structure": {"origin_choice": 2, "cell": {"a": 4.329, "c": 12.019}, "sites": [["Ba", "2c", 0.25, 0.25, 0.1326], ["Ca", "2c", 0.25, 0.25, 0.6167], ["S", "2c", 0.25, 0.25, 0.3873], ["S", "2c", 0.25, 0.25, 0.8584]], "relaxed_in": "r²SCAN+rVV10", "starting_structure": "a calculated one from the Open Quantum Materials Database"}, "values": {"r²SCAN_gap_without_the_coupling_eV": 2.5, "r²SCAN_gap_with_the_coupling_eV": 2.46, "valence_top_at": "Γ", "conduction_bottom_at": "Γ", "valence_spin_splitting_meV": 0, "valence_spin_splitting_coefficient_α_eV_Å": 0, "conduction_spin_splitting_meV": 0, "conduction_spin_splitting_coefficient_α_eV_Å": 0}, "ground_state": {"method": "r²SCAN+rVV10", "program": "dft", "energy_above_hull_meV_per_atom": 90, "magnetic_order": "none"}, "notes_on_the_results": {"notes": ["Without the coupling, the valence edge at Γ has three levels within 42 meV. With it, the second pair of levels there lies 25 meV lower than the first, and the third 118 meV lower. The closest fit to one threefold level has a split-off energy of 99 meV. That doesn't count as a value, since without the coupling another level lies only 117 meV beyond them, and may be among those pairs.", "Without the coupling, the conduction edge isn't a threefold level that lies clear of the other bands, so it gets no split-off energy."]}, "run_times": {"this_property": ["r²SCAN single point, 2 runs (8 atoms): 8 s (50 k-points) and 13 s (243 k-points) on 4 vCPUs (Intel Xeon).", "r²SCAN single point with band energies, 4 runs (8 atoms, 50 k-points): from 7 s (bands at 6 k-points) to 15 s (bands at 40 k-points) on 4 vCPUs (Intel Xeon), summing to 40 s.", "r²SCAN+SOC single point with band energies (8 atoms, 50 k-points, with a search for the band edges over many further k-points): 9 s on 16 vCPUs (Intel Xeon).", "Together these used 6.5 vCPU-minutes."]}}